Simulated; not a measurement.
{"formula": "Ca3Rh2Zn3", "space_group": "Pnma", "property": "plasma frequency and Fermi velocity", "method": {"name": "r²SCAN", "program": "The DFT code and BoltzTraP2 26.3.1", "known_error": "In our tests on 28 metals, its plasma frequencies missed the measured ones by 13% in the median and were mostly too high, most of all in the magnets Fe and FeSn, at 1.7 and 2.6 times the measured."}, "notes": ["BoltzTraP2 interpolated the bands from 2699 irreducible k-points. The sums over the Fermi surface are at 300 K, without spin–orbit coupling. The plasma frequency is Drude's, unscreened. All electrons are taken to have one mean free path λ, which isn't calculated. Correlations that make electrons heavier are left out."], "values": {"plasma_frequency_eV": 2.72, "rms_fermi_velocity_1e5_m_per_s": 3.55, "resistivity_times_mean_free_path_1e-16_ohm_m2": 25.6, "lowest_plasma_frequency_eV": 2.27, "highest_plasma_frequency_eV": 2.99, "resistivity_times_mean_free_path_along_best_axis_1e-16_ohm_m2": 22.5, "resistivity_times_mean_free_path_along_worst_axis_1e-16_ohm_m2": 32.3}, "structure": {"cell": {"a": 7.832, "b": 15.14, "c": 5.73}, "sites": [["Ca", "4c", 0.1816, 0.25, 0.1248], ["Ca", "8d", 0.0398, 0.1054, 0.6158], ["Rh", "8d", 0.1194, 0.6055, 0.8872], ["Zn", "4c", 0.3382, 0.25, 0.5919], ["Zn", "8d", 0.1722, 0.0369, 0.1084]], "relaxed_in": "r²SCAN", "starting_structure": "a calculated one from the Alexandria database"}, "ground_state": {"method": "r²SCAN", "program": "dft", "energy_above_hull_meV_per_atom": 4, "magnetic_order": "none"}, "notes_on_the_results": {"notes": ["The plasma frequency is 2.99 eV along b, 2.85 along a and 2.27 along c, with a root mean square of 2.72. On their own k-mesh, these sums have 0.48 states per eV and atom at the Fermi level.", "The resistivity times λ is 22.5 × 10⁻¹⁶ Ω m² along b, 23.8 along a and 32.3 along c, with a harmonic mean of 25.6."]}, "run_times": {"this_property": ["r²SCAN single point with band energies, 15 runs (32 atoms, 72 k-points): from 75 s (bands at 64 k-points) to 8.0 min (bands at 675 k-points) on 16 vCPUs, summing to 62 min.", "BoltzTraP2, band interpolation and Boltzmann transport, 6 runs (32 atoms, 12 bands): from 3 s (30 irreducible k-points) to 50 s (2,699 irreducible k-points) on 4 vCPUs (AMD EPYC), summing to 76 s.", "Together these used 17 vCPU-hours."]}}